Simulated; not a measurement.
{"property": "hyperfine couplings of a paramagnetic defect, as ESR and ENDOR would see them", "host": "α-Al₂O₃", "formula": "Al2O3", "defect": "C on a site of Al next to La on a site of Al", "symbol": "C_Al–La_Al", "charge": 2, "spin_S": "1/2", "method": "Every coupling is calculated by DFT, and not measured, in the plane-wave PAW program VASP 6.6.1 (a patched build), with the tensors as in Szász, Hornos, Marsman and Gali (Phys. Rev. B 88, 075202). Each is under its method's name: the screened hybrid HSE06; DD-PBE0, an unscreened hybrid with a share of 1/ε∞ = 0.322 of exact exchange (with ε∞ from r²SCAN in our DFT code); the meta-GGA r²SCAN; or the GGA PBEsol. With less exact exchange a trapped carrier tends to spread further. The cell has 190 sites, on r²SCAN's lattice from our DFT code, with the Γ point alone, a cutoff of 400 eV and the PAW files Al_GW, C, La_GW and O. The starting structure and the spin came from an earlier search over sites, shapes and spins, in r²SCAN and HSE06 in our DFT code. HSE06 relaxed it at that spin, aiming at forces under 0.05 eV/Å. Each method was then made self-consistent at that one structure and spin, from HSE06's orbitals. The contact term includes VASP's perturbative term for the core's polarisation at C and O, which VASP finds with a GGA's potential in every method. It leaves out the frozen core's polarisation at Al and La. No quadrupole coupling is given for La, as the field gradient there depends too much on the PAW file or on spin–orbit coupling. The calculation is scalar-relativistic, with no spin–orbit coupling, and so has no g shift and no orbital term. It has no vibrations either. Nuclear spins, moments and abundances are from EasySpin's table, after Stone (IAEA INDC(NDS)-0658 and 0650).", "lab_check": "For nuclei other than transition-metal guests' own, the method passed its check against 73 measured couplings of 45 centres: HSE06's median error in a coupling's size was 7%, with 65 within 30%. DD-PBE0's was 7%, r²SCAN's 10% and PBEsol's 19%. HSE06's median error in 16 measured quadrupole couplings' sizes was 8%, and 58 of 71 centres had the point group of their source's model. Signs weren't checked, and many of the measured values were read from abstracts or from others' tables. Another 8 measured centres have no finished calculation.", "known_error": "In tests in HSE06 on a few centres, the largest coupling of the atom with the most spin changed by up to 7% in a cell twice as large (5 centres, in SiC, AlN, Si₃N₄ and HfO₂), by up to 3% with a higher cutoff and finer grids (9 centres), and by under 1% when relaxed further (10). In the first two of those tests, weaker couplings changed by up to 11% and 6%. All of those were at the Γ point. For five more centres in smaller cells of InGaZnO₄, In₂O₃ and ZnO, three of them at a mean-value point, the higher cutoff and finer grids changed none by over 4%. In narrower gaps the spin reaches further, and the errors are larger: for Se⁺ in Si, in PBEsol, 512 sites on a mesh changed the nearest Si's coupling by about 20%, and a weaker one by over a factor of two. Each PAW file was tested on a few small radicals or free ions, against all-electron X2C in PySCF in the same functional, with the coupling's operator by our own code. Each isotope below has VASP's error in a for the worst test with s-like spin, and for the worst with pure p or d spin, whose a comes from polarisation alone, where there was such a test. Those errors are percentages of the all-electron HSE06 value, and a positive one lies on the side away from zero. With p or d spin, much of r²SCAN's and PBEsol's difference from HSE06 in a is this error in the core's treatment, so b and the atoms' spins compare the functionals more fairly. The field gradients weren't tested in that way. Quadrupole couplings of B, Zn, Ga, Ge and In may be somewhat off. Searching 61 defects again, with three times the random moves, found a lower state at 7 of their 183 stable charges (4%).", "definitions": "Couplings are for H = S·A·I, with the state's whole spin S, and include the sign of the isotope's magnetic moment. The isotropic part a is the contact term. The axial part b is half of the dipolar principal value of largest size, so an axial tensor has a + 2b along its axis and a − b across it. At g = 2, 28.0 MHz splits a line by 1 mT. Vzz is the electric field gradient's principal value of largest size, and η is |Vxx − Vyy|/|Vzz|. In the methods other than HSE06, b and Vzz are from the principal values whose axes lie nearest to HSE06's. An atom's spin is the net spin, in electrons, of all the space that is nearer to it than to any other atom, so a vacancy's is shared among its neighbours. The parts by angular momentum are those within its PAW sphere, which misses much of a diffuse orbital and can take in some of a neighbour's. Places are in Å from the defect's middle. They and the axes are in the Cartesian frame of the primitive cell below. A small v is a vacancy.", "notes": ["The quadrupole coupling of Al may be somewhat too small, through its PAW file."], "structure_in_HSE06": {"in_words": "One C lies 0.94 Å from a 6-fold site of Al, with 3 O at 1.28 to 1.30 Å. One La lies 0.53 Å from a 6-fold site of Al, with 11 O at 2.14 to 3.05 Å. Those two atoms are 3.22 Å apart.", "atoms_as_element_x_y_z_spin": ["C 0.01 -1.30 0.96 0.00", "La -0.01 1.30 -0.96 0.04", "O 0.65 -0.18 1.00 0.00", "O 0.67 -2.41 0.91 0.00", "O -1.29 -1.29 1.00 0.00", "O -0.99 -0.55 -1.37 0.51", "O 2.08 1.60 -1.33 0.01", "O -1.05 3.17 -1.31 0.00", "O -1.47 1.54 0.97 0.00", "O 0.82 2.72 0.94 0.01", "O -0.83 -2.62 -1.44 0.36"]}, "spin_on_all_atoms_by_element": {"HSE06": {"Al": 0.0, "C": 0.0, "La": 0.04, "O": 0.95}, "DD-PBE0": {"Al": 0.0, "C": 0.0, "La": 0.04, "O": 0.96}, "r²SCAN": {"Al": 0.0, "C": 0.0, "La": 0.05, "O": 0.95}, "PBEsol": {"Al": 0.01, "C": 0.0, "La": 0.05, "O": 0.94}}, "isotopes": {"¹³⁹La": {"I": "7/2", "γ/2π_MHz/T": 6.061, "Q_barn": 0.2, "natural_abundance_percent": 99.91, "tests_on_radicals": {"with pure d spin": "none", "with s-like spin": {"all_electron_a_in_HSE06_MHz": 2920, "VASP's_error_percent": {"HSE06": -8, "r²SCAN": -11, "PBEsol": -17}}, "VASP's_error_in_b_in_HSE06_percent": -2}}, "¹³C": {"I": "1/2", "γ/2π_MHz/T": 10.708, "natural_abundance_percent": 1.07, "tests_on_radicals": {"with s-like spin": {"all_electron_a_in_HSE06_MHz": 288, "VASP's_error_percent": {"HSE06": 1, "r²SCAN": 9, "PBEsol": 5}}, "with pure p spin": {"all_electron_a_in_HSE06_MHz": 83.2, "VASP's_error_percent": {"HSE06": 5, "r²SCAN": 40, "PBEsol": 19}}, "VASP's_error_in_b_in_HSE06_percent": 3}}, "¹⁷O": {"I": "5/2", "γ/2π_MHz/T": -5.774, "Q_barn": -0.0256, "natural_abundance_percent": 0.038, "tests_on_radicals": {"with s-like spin": {"all_electron_a_in_HSE06_MHz": -275, "VASP's_error_percent": {"HSE06": 3, "r²SCAN": 15, "PBEsol": 6}}, "with pure p spin": {"all_electron_a_in_HSE06_MHz": -58.8, "VASP's_error_percent": {"HSE06": 5, "r²SCAN": 69, "PBEsol": 19}}, "VASP's_error_in_b_in_HSE06_percent": 2}}, "²⁷Al": {"I": "5/2", "γ/2π_MHz/T": 11.103, "Q_barn": 0.1466, "natural_abundance_percent": 100.0, "tests_on_radicals": {"with s-like spin": {"all_electron_a_in_HSE06_MHz": 640, "VASP's_error_percent": {"HSE06": -1, "r²SCAN": -5, "PBEsol": 0}}, "with pure p spin": {"all_electron_a_in_HSE06_MHz": -118, "VASP's_error_percent": {"HSE06": 4, "r²SCAN": 11, "PBEsol": -4}}, "VASP's_error_in_b_in_HSE06_percent": 0}}}, "about_the_shells": "No symmetry was imposed on the runs. The approximate point group has those of the crystal's operations that keep the nearby atoms within 0.07 Å (0.2 Å in a flexible network, if its bonds match), and the main spins and their couplings within 15%, in HSE06 or on a mesh if one was run. Spins and tensors are averaged over it, since the supercell and its k-point often have less symmetry than the defect. Where they split like nuclei by more than that, the group found is too low. A shell is the nuclei of one element that lie about as far from the defect's middle and whose principal values match within about 5% of the largest, by symmetry or by chance. Its values are their mean, and its place, neighbours and axis are those of one of them. Only the defect's own atoms, those with the most spin and the most strongly coupled are given, and none that lies nearly as close to the defect's image in the next cell. The values are for one frozen structure, whose spin can be gathered on fewer atoms than ESR finds. A real centre that hops or tunnels between like distortions shows their average, and one on another of the host's sites may differ.", "approximate_point_group": "C1", "shells": [{"nucleus": "¹³⁹La", "count": 1, "role": "the defect's own", "place_Å": "-0.01 1.30 -0.96", "from_the_nearest_atom_with_the_most_spin_Å": 2.14, "neighbours": "11 O at 2.14 to 3.05 Å", "spin_on_each_atom": {"HSE06": 0.044, "DD-PBE0": 0.042, "r²SCAN": 0.048, "PBEsol": 0.053}, "spin_in_its_sphere_in_HSE06": {"s": 0.004, "p": 0.027, "d": 0.014, "f": 0.005}, "isotropic_a_MHz": {"HSE06": 96.2, "DD-PBE0": 114, "r²SCAN": 97.5, "PBEsol": 22.2}, "axial_b_MHz": {"HSE06": 67.9, "DD-PBE0": 65.1, "r²SCAN": 76.9, "PBEsol": 82.4}, "principal_values_in_HSE06_MHz": [232, 28.7, 27.8], "axis_of_b_in_HSE06": "0.65 0.73 0.19"}, {"nucleus": "¹³C", "count": 1, "role": "the defect's own", "place_Å": "0.01 -1.30 0.96", "from_the_nearest_atom_with_the_most_spin_Å": 2.64, "neighbours": "3 O at 1.28 to 1.30 Å", "spin_on_each_atom": {"HSE06": -0.001, "DD-PBE0": -0.001, "r²SCAN": -0.001, "PBEsol": -0.001}, "isotropic_a_MHz": {"HSE06": 0.07, "DD-PBE0": 0.08, "r²SCAN": 0.01, "PBEsol": 0.03}, "core's_part_of_a_in_HSE06_MHz": 0.01, "axial_b_MHz": {"HSE06": 0.66, "DD-PBE0": 0.69, "r²SCAN": 0.61, "PBEsol": 0.54}, "principal_values_in_HSE06_MHz": [1.39, -0.8, -0.4], "axis_of_b_in_HSE06": "0.38 -0.02 0.93"}, {"nucleus": "¹⁷O", "count": 1, "role": "the one with the most spin in HSE06", "place_Å": "-0.99 -0.55 -1.37", "neighbours": "2 Al at 1.83 to 1.85 Å, 1 O at 2.08 Å and 1 La at 2.14 Å", "spin_on_each_atom": {"HSE06": 0.508, "DD-PBE0": 0.529, "r²SCAN": 0.468, "PBEsol": 0.418}, "spin_in_its_sphere_in_HSE06": {"s": 0.015, "p": 0.441}, "isotropic_a_MHz": {"HSE06": -95.7, "DD-PBE0": -104, "r²SCAN": -110, "PBEsol": -63.7}, "core's_part_of_a_in_HSE06_MHz": 71.1, "axial_b_MHz": {"HSE06": -85.0, "DD-PBE0": -88.4, "r²SCAN": -79.1, "PBEsol": -68.6}, "principal_values_in_HSE06_MHz": [-266, -11.1, -10.4], "axis_of_b_in_HSE06": "0.17 0.99 0.00", "quadrupole_coupling_eQVzz/h_MHz": {"HSE06": -8.99, "DD-PBE0": -9.46, "r²SCAN": -8.05, "PBEsol": -6.73}, "η_in_HSE06": 0.21}, {"nucleus": "¹⁷O", "count": 1, "place_Å": "-0.83 -2.62 -1.44", "from_the_nearest_atom_with_the_most_spin_Å": 2.08, "neighbours": "3 Al at 1.79 to 1.98 Å", "spin_on_each_atom": {"HSE06": 0.364, "DD-PBE0": 0.364, "r²SCAN": 0.342, "PBEsol": 0.322}, "spin_in_its_sphere_in_HSE06": {"s": 0.013, "p": 0.313}, "isotropic_a_MHz": {"HSE06": -89.2, "DD-PBE0": -96.4, "r²SCAN": -97.3, "PBEsol": -62.0}, "core's_part_of_a_in_HSE06_MHz": 49.7, "axial_b_MHz": {"HSE06": -60.2, "DD-PBE0": -60.7, "r²SCAN": -56.8, "PBEsol": -51.6}, "principal_values_in_HSE06_MHz": [-210, -29.1, -28.8], "axis_of_b_in_HSE06": "0.04 1.00 0.07", "quadrupole_coupling_eQVzz/h_MHz": {"HSE06": 7.14, "DD-PBE0": 7.18, "r²SCAN": 6.64, "PBEsol": 6.25}, "η_in_HSE06": 0.95}, {"nucleus": "²⁷Al", "count": 1, "place_Å": "0.07 -1.35 -2.66", "from_the_nearest_atom_with_the_most_spin_Å": 1.85, "neighbours": "6 O at 1.80 to 1.98 Å", "spin_on_each_atom": {"HSE06": -0.006, "DD-PBE0": -0.008, "r²SCAN": -0.005, "PBEsol": -0.003}, "spin_in_its_sphere_in_HSE06": {"s": -0.003, "p": -0.004}, "isotropic_a_MHz": {"HSE06": -26.7, "DD-PBE0": -29.6, "r²SCAN": -21.2, "PBEsol": -17.2}, "axial_b_MHz": {"HSE06": -0.59, "DD-PBE0": -0.51, "r²SCAN": -0.61, "PBEsol": -0.78}, "principal_values_in_HSE06_MHz": [-27.9, -26.6, -25.6], "quadrupole_coupling_eQVzz/h_MHz": {"HSE06": -6.84, "DD-PBE0": -6.79, "r²SCAN": -6.77, "PBEsol": -6.99}, "η_in_HSE06": 0.39}, {"nucleus": "²⁷Al", "count": 1, "place_Å": "0.03 -4.06 -2.21", "from_the_nearest_atom_with_the_most_spin_Å": 3.75, "neighbours": "6 O at 1.84 to 1.97 Å", "spin_on_each_atom": {"HSE06": 0.014, "DD-PBE0": 0.014, "r²SCAN": 0.013, "PBEsol": 0.013}, "spin_in_its_sphere_in_HSE06": {"s": 0.002, "p": 0.008, "d": 0.006}, "isotropic_a_MHz": {"HSE06": 12.8, "DD-PBE0": 13.7, "r²SCAN": 12.0, "PBEsol": 13.6}, "axial_b_MHz": {"HSE06": 4.81, "DD-PBE0": 4.8, "r²SCAN": 4.46, "PBEsol": 4.35}, "principal_values_in_HSE06_MHz": [22.4, 8.06, 7.96], "axis_of_b_in_HSE06": "-0.48 0.75 0.46", "quadrupole_coupling_eQVzz/h_MHz": {"HSE06": -1.71, "DD-PBE0": -1.69, "r²SCAN": -1.81, "PBEsol": -2.02}, "η_in_HSE06": 0.92}, {"nucleus": "²⁷Al", "count": 1, "place_Å": "-2.38 -2.71 -0.55", "from_the_nearest_atom_with_the_most_spin_Å": 2.69, "neighbours": "5 O at 1.79 to 1.97 Å", "spin_on_each_atom": {"HSE06": -0.004, "DD-PBE0": -0.005, "r²SCAN": -0.004, "PBEsol": -0.002}, "spin_in_its_sphere_in_HSE06": {"s": -0.001, "p": -0.002, "d": -0.001}, "isotropic_a_MHz": {"HSE06": -11.5, "DD-PBE0": -12.0, "r²SCAN": -11.2, "PBEsol": -9.67}, "axial_b_MHz": {"HSE06": 0.7, "DD-PBE0": 0.7, "r²SCAN": 0.63, "PBEsol": 0.62}, "principal_values_in_HSE06_MHz": [-12.8, -11.6, -10.1], "quadrupole_coupling_eQVzz/h_MHz": {"HSE06": 6.84, "DD-PBE0": 6.87, "r²SCAN": 6.62, "PBEsol": 6.75}, "η_in_HSE06": 0.78}, {"nucleus": "¹⁷O", "count": 1, "place_Å": "-0.90 -5.38 -1.31", "from_the_nearest_atom_with_the_most_spin_Å": 4.83, "neighbours": "4 Al at 1.85 to 1.98 Å", "spin_on_each_atom": {"HSE06": 0.017, "DD-PBE0": 0.015, "r²SCAN": 0.021, "PBEsol": 0.024}, "spin_in_its_sphere_in_HSE06": {"s": 0.001, "p": 0.015}, "isotropic_a_MHz": {"HSE06": -3.34, "DD-PBE0": -3.5, "r²SCAN": -4.41, "PBEsol": -2.45}, "core's_part_of_a_in_HSE06_MHz": 2.46, "axial_b_MHz": {"HSE06": -3.16, "DD-PBE0": -2.86, "r²SCAN": -3.75, "PBEsol": -4.05}, "principal_values_in_HSE06_MHz": [-9.66, -0.19, -0.17], "axis_of_b_in_HSE06": "0.16 0.97 0.16", "quadrupole_coupling_eQVzz/h_MHz": {"HSE06": 2.22, "DD-PBE0": 2.26, "r²SCAN": 2.05, "PBEsol": 1.95}, "η_in_HSE06": 0.52}], "agreement_between_methods": {"about": "Each is against HSE06. The overlap is 1 − Σ|s − s′|/Σ(|s| + |s′|) over all atoms, and is 1 where their spins are the same. The counts and the mean are over the shells above that have a principal value of 5 MHz or more in HSE06, and the mean is of the changes' sizes, in the principal value whose axis lies nearest to that of HSE06's largest.", "DD-PBE0": {"overlap_of_the_atoms'_spins": 0.98, "shells_with_the_same_sign_of_a": "7 of 7", "same_strongest_shell": true, "mean_change_in_the_largest_principal_value_percent": 5}, "r²SCAN": {"overlap_of_the_atoms'_spins": 0.94, "shells_with_the_same_sign_of_a": "7 of 7", "same_strongest_shell": true, "mean_change_in_the_largest_principal_value_percent": 9}, "PBEsol": {"overlap_of_the_atoms'_spins": 0.87, "shells_with_the_same_sign_of_a": "7 of 7", "same_strongest_shell": true, "mean_change_in_the_largest_principal_value_percent": 17}}, "host_crystal": {"space_group": "R-3c", "primitive_cell_Å": ["-4.7596 0.0000 0.0000", "2.3798 -4.1219 0.0000", "-2.3798 1.3740 4.3321"], "supercell_matrix": [[-2, -3, -1], [0, 2, -1], [3, 0, -1]], "nearest_image_Å": 12.7}, "run_times": ["a rough start in PBEsol or PBEsol+U, an HSE06 relaxation, and the couplings in HSE06 and then in the three other methods, in VASP (190 atoms): 9,758 s on 16 vCPUs (Intel Xeon)."]}